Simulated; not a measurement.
{"material": "amorphous SiO₂/largely crystalline HfO₂ with an oxide layer of 75% Tl and 25% Sc", "family": "dipole layers between amorphous silica and largely crystalline hafnia", "design": {"dopant": "Sc", "codopant": "Tl", "share": 75}, "added_cations_1e14_per_cm2": {"Sc": 1.81, "Tl": 5.44}, "method": "Learned potentials made this structure. NEP89 quenched the two films, and PET-MAD relaxed them, and then, with every mass set to 25 u, melted the middle of the stack at 5000 K, held it at 3200 K for 4.5 ps, cooled it to 1400 K in 9 ps and then to 100 K, and relaxed it. r²SCAN at 500 eV (PAW, Γ point, dipole correction) then relaxed it for up to 12 steps, towards 0.12 eV/Å. Atoms tagged 0 stayed where the potentials put them, and those tagged 2 moved as one body. The undoped stacks' and crystalline oxides' values were calculated beforehand in the DFT code, with the same PAW files. A threshold shift is the vacuum step of a blank, which is the same stack with a layer of HfO₂, less this stack's.", "check_against_measurements": "This method missed its check: for six elements, differences between mean shifts were 0.32 V off, where 0.25 was allowed and predicting no change gives 0.44. That supports a large change's direction, and not its size. The other quantities are unchecked. Measured with Sc alone, in other stacks: −0.05 V for a whole film of its oxide, with fixed charge taken out (Adachi et al., ECS Transactions 11(4), 157, 2007). No measured shift was compared for Tl.", "limits": "There is no silicon channel, gate metal or fixed charge, and the layer was put at the interface by hand. The potentials have no explicit long-range electrostatics. PET-MAD's energies favour large dipoles more than r²SCAN's do, so it probably exaggerates differences between layers. The slab's free faces can set its gap. The melt's height is fixed by an assumed volume for each oxide, which the added thickness mostly repeats.", "note": "This is one small glass. Its step scatters from glass to glass by 0.6 to 1.2 V, depending on the layer, so only the mean of many is a prediction. A state's shares are as the DFT code divides it among the atoms, and another division would give other shares.", "zero_of_the_shifts": "The blank only adds HfO₂ to HfO₂, which should shift nothing, yet its vacuum step lies 0.26 ± 0.05 V from that of the stack with no layer, for an unknown cause. So the zero of these shifts is unsure by about that much, and those from the blank were mostly more negative than the measured ones.", "threshold_shift_of_all_cells_V": {"mean": -1.043, "standard_error": 0.072, "cells": 125, "mean_from_the_stack_with_no_layer": -0.776}, "r2SCAN": {"vacuum_step_hafnia_less_silica_eV": -1.239, "slab_gap_eV": 3.721, "highest_filled_state_shares": {"Si": 0.01, "O": 0.56, "Hf": 0.03, "Tl": 0.39, "Sc": 0.01}, "lowest_empty_state_shares": {"Si": 0.01, "O": 0.33, "Hf": 0.04, "Tl": 0.61, "Sc": 0.02}, "threshold_shift_V": -0.304, "largest_force_left_eV_per_angstrom": 0.072, "dopants": {"Sc": {"effective_coordination_number": 4.0, "oxygen_bond_angstrom": 2.036, "share_of_its_oxygens_on_Si": 0.29, "share_of_its_oxygens_on_Hf": 0.71}, "Tl": {"effective_coordination_number": 3.15, "oxygen_bond_angstrom": 2.557, "share_of_its_oxygens_on_Si": 0.53, "share_of_its_oxygens_on_Hf": 0.53}}, "Si_O_Si_bridges": 43, "oxygens_on_one_Si": 10, "O_O_bonds": 0}, "structure_from_the_learned_potentials": {"cell_angstrom": [10.5, 10.5, 29.0], "elements": "Si O Si Si Si O O O O Si O O Si O O O O O Si O O Si O O Si Si O Si O Si O O O O Si O O Si O Si O O O Si Si O Si Si Si O Si O O O Si O O O O O O O O Si O O O O O Si O O Hf O Hf O O O O O O Hf O O O Hf Hf O Hf O O Hf Hf Hf O O Hf O Hf O O Hf Hf Hf O Hf O O O Hf O O Hf Hf Hf O O O O O O Hf O O Hf O O O O O O O O O O Hf O O Hf Hf O O O O Tl O O Tl Sc O Sc Tl Tl O O O Tl Tl", "tags": "00001001110001000001110011011001110110111000011011000011100110111100100022121212221221212222211121112112212222112212212112211122222111111211111111111111111111", "positions_angstrom": [[8.664, 9.329, 6.258], [10.185, 8.838, 6.198], [7.684, 6.596, 6.112], [7.259, 2.282, 8.538], [7.81, 8.699, 11.681], [2.057, 10.131, 6.18], [5.978, 1.662, 7.744], [2.553, 5.3, 10.726], [3.894, 6.744, 12.44], [2.867, 2.365, 9.128], [9.453, 3.037, 5.265], [3.985, 9.291, 7.655], [4.941, 5.082, 6.285], [10.185, 10.394, 9.637], [10.035, 4.465, 7.514], [1.264, 8.725, 8.243], [8.048, 9.364, 7.779], [1.68, 3.224, 8.311], [7.469, 8.053, 8.578], [0.332, 10.268, 17.866], [3.684, 7.398, 9.747], [5.185, 9.573, 13.349], [6.226, 5.941, 5.768], [8.746, 0.332, 5.648], [5.283, 4.409, 9.218], [3.835, 6.265, 10.933], [8.416, 2.32, 7.422], [9.07, 0.72, 10.529], [4.184, 3.254, 9.259], [5.539, 1.998, 6.198], [4.389, 0.881, 5.928], [0.262, 5.96, 12.211], [0.247, 8.055, 10.69], [7.792, 1.322, 9.702], [3.386, 0.126, 6.969], [2.951, 1.588, 10.614], [0.281, 4.737, 9.947], [2.026, 5.938, 6.132], [8.38, 10.197, 11.595], [7.267, 1.932, 18.513], [6.781, 3.72, 9.167], [6.88, 1.986, 5.275], [7.811, 8.13, 5.51], [4.512, 8.522, 8.956], [0.859, 4.606, 8.428], [9.751, 1.929, 11.298], [3.506, 0.032, 10.879], [1.22, 8.806, 6.622], [1.138, 4.859, 11.371], [5.178, 5.371, 10.512], [9.922, 4.499, 5.885], [8.8, 5.603, 5.49], [1.813, 5.718, 7.733], [5.887, 7.891, 8.437], [0.023, 7.568, 12.236], [1.239, 3.633, 12.358], [8.9, 7.812, 12.532], [4.932, 5.23, 7.888], [3.539, 5.602, 5.666], [2.123, 9.724, 10.602], [1.73, 8.89, 16.057], [0.9, 5.006, 5.369], [4.667, 9.818, 9.984], [0.835, 9.232, 9.743], [7.777, 8.076, 10.166], [4.134, 10.425, 12.386], [4.967, 3.49, 5.974], [1.839, 7.519, 5.879], [0.981, 8.137, 13.392], [8.409, 1.913, 5.851], [7.998, 6.759, 7.726], [3.024, 1.074, 8.212], [6.239, 5.287, 22.209], [7.351, 3.537, 21.919], [1.959, 1.962, 18.154], [10.072, 0.034, 21.721], [8.718, 5.306, 19.992], [7.681, 1.788, 23.733], [6.095, 1.9, 19.711], [4.872, 1.784, 23.685], [10.071, 3.53, 21.717], [3.575, 0.034, 23.308], [0.731, 5.337, 20.095], [2.103, 0.033, 21.916], [7.352, 0.039, 21.92], [1.975, 8.78, 18.195], [0.987, 1.784, 22.198], [5.932, 8.752, 20.131], [0.989, 8.784, 22.201], [2.431, 8.785, 23.731], [2.43, 1.787, 23.724], [8.827, 3.534, 23.306], [0.989, 5.283, 22.199], [10.03, 3.737, 19.63], [2.939, 0.111, 18.082], [5.784, 3.998, 17.913], [6.24, 8.788, 22.207], [3.401, 8.824, 19.794], [9.881, 6.98, 19.569], [5.737, 10.078, 17.967], [4.823, 0.037, 21.725], [4.484, 7.092, 19.604], [2.131, 5.469, 17.785], [8.826, 0.036, 23.308], [7.683, 5.285, 23.735], [7.386, 0.211, 15.747], [10.125, 1.785, 23.678], [4.873, 5.286, 23.684], [2.101, 7.034, 21.917], [6.237, 1.787, 22.208], [3.492, 1.888, 19.706], [5.953, 6.942, 18.203], [3.575, 7.033, 23.309], [3.573, 3.534, 23.308], [9.896, 10.38, 19.617], [10.07, 7.033, 21.717], [4.873, 8.784, 23.681], [8.452, 6.774, 17.997], [2.43, 5.284, 23.73], [8.703, 8.715, 19.665], [3.2, 3.531, 17.745], [8.829, 7.034, 23.309], [7.683, 8.79, 23.735], [9.217, 0.48, 15.197], [4.526, 3.63, 19.47], [8.222, 3.281, 18.649], [4.822, 7.034, 21.724], [10.125, 5.282, 23.674], [4.822, 3.534, 21.726], [2.102, 3.536, 21.913], [10.125, 8.779, 23.677], [5.932, 5.264, 20.157], [0.686, 6.991, 18.018], [3.253, 7.212, 17.902], [0.497, 1.794, 19.863], [7.092, 8.612, 18.383], [0.683, 3.799, 18.003], [7.351, 7.038, 21.924], [4.511, 0.013, 19.473], [7.195, 5.264, 18.62], [6.093, 0.085, 14.244], [0.742, 8.762, 20.006], [3.41, 5.323, 19.554], [1.522, 1.718, 16.222], [9.416, 7.225, 15.749], [2.254, 5.853, 15.798], [6.891, 1.764, 16.933], [4.808, 3.138, 15.807], [0.548, 0.087, 15.859], [8.251, 0.688, 18.873], [2.501, 7.668, 14.678], [1.009, 1.343, 12.764], [0.586, 4.017, 14.905], [4.345, 8.561, 14.295], [7.729, 8.952, 16.491], [6.347, 8.699, 12.436], [8.543, 3.978, 11.55], [5.759, 6.378, 13.781]]}, "structure_after_r2SCAN": {"cell_angstrom": [10.5, 10.5, 29.0], "elements": "Si O Si Si Si O O O O Si O O Si O O O O O Si O O Si O O Si Si O Si O Si O O O O Si O O Si O Si O O O Si Si O Si Si Si O Si O O O Si O O O O O O O O Si O O O O O Si O O Hf O Hf O O O O O O Hf O O O Hf Hf O Hf O O Hf Hf Hf O O Hf O Hf O O Hf Hf Hf O Hf O O O Hf O O Hf Hf Hf O O O O O O Hf O O Hf O O O O O O O O O O Hf O O Hf Hf O O O O Tl O O Tl Sc O Sc Tl Tl O O O Tl Tl", "tags": "00001001110001000001110011011001110110111000011011000011100110111100100022121212221221212222211121112112212222112212212112211122222111111211111111111111111111", "positions_angstrom": [[8.664, 9.329, 6.258], [10.185, 8.838, 6.198], [7.684, 6.596, 6.112], [7.259, 2.282, 8.538], [7.868, 8.82, 11.627], [2.057, 10.131, 6.18], [5.978, 1.662, 7.744], [2.593, 5.36, 10.846], [3.96, 6.938, 12.441], [2.866, 2.382, 9.106], [9.453, 3.037, 5.265], [3.985, 9.291, 7.655], [4.941, 5.082, 6.285], [10.233, 10.483, 9.521], [10.035, 4.465, 7.514], [1.264, 8.725, 8.243], [8.048, 9.364, 7.779], [1.68, 3.224, 8.311], [7.469, 8.053, 8.578], [0.589, 11.076, 17.403], [3.679, 7.407, 9.742], [5.294, 9.834, 13.233], [6.226, 5.941, 5.768], [8.746, 0.332, 5.648], [5.282, 4.429, 9.234], [3.871, 6.335, 10.976], [8.416, 2.32, 7.422], [9.129, 0.797, 10.429], [4.178, 3.271, 9.277], [5.539, 1.998, 6.198], [4.389, 0.881, 5.928], [0.249, 6.069, 12.174], [0.153, 8.09, 10.542], [7.764, 1.289, 9.68], [3.386, 0.126, 6.969], [2.898, 1.608, 10.583], [0.327, 4.815, 9.935], [2.026, 5.938, 6.132], [8.554, 10.27, 11.552], [7.395, 2.647, 17.921], [6.769, 3.714, 9.173], [6.88, 1.986, 5.275], [7.811, 8.13, 5.51], [4.512, 8.522, 8.956], [0.859, 4.606, 8.428], [9.819, 2.063, 11.082], [3.479, 0.053, 10.823], [1.22, 8.806, 6.622], [1.129, 4.955, 11.372], [5.179, 5.4, 10.526], [9.922, 4.499, 5.885], [8.8, 5.603, 5.49], [1.813, 5.718, 7.733], [5.887, 7.891, 8.437], [0.014, 7.668, 12.104], [1.138, 3.728, 12.357], [8.905, 7.886, 12.476], [4.932, 5.23, 7.888], [3.539, 5.602, 5.666], [2.11, 9.726, 10.564], [1.766, 9.49, 15.57], [0.9, 5.006, 5.369], [4.657, 9.834, 9.962], [0.821, 9.28, 9.691], [7.778, 8.14, 10.151], [4.103, 10.519, 12.318], [4.967, 3.49, 5.974], [1.839, 7.519, 5.879], [1.034, 8.372, 13.099], [8.409, 1.913, 5.851], [7.998, 6.759, 7.726], [3.024, 1.074, 8.212], [6.377, 5.978, 21.623], [7.489, 4.228, 21.332], [2.072, 2.516, 17.635], [10.21, 0.725, 21.135], [8.841, 5.977, 19.444], [7.82, 2.479, 23.146], [6.243, 2.567, 19.128], [5.011, 2.475, 23.098], [10.209, 4.221, 21.131], [3.713, 0.725, 22.722], [0.872, 5.995, 19.472], [2.241, 0.724, 21.33], [7.491, 0.73, 21.333], [2.122, 9.443, 17.648], [1.126, 2.475, 21.612], [6.081, 9.449, 19.519], [1.127, 9.475, 21.614], [2.569, 9.476, 23.144], [2.568, 2.478, 23.138], [8.965, 4.225, 22.72], [1.127, 5.974, 21.613], [10.124, 4.4, 19.062], [3.184, 0.752, 17.437], [5.853, 4.68, 17.358], [6.378, 9.479, 21.621], [3.569, 9.515, 19.207], [9.98, 7.665, 19.016], [6.001, 10.766, 17.3], [4.961, 0.728, 21.138], [4.615, 7.753, 19.015], [2.183, 6.069, 17.383], [8.964, 0.727, 22.721], [7.822, 5.976, 23.149], [7.484, 0.857, 15.358], [10.263, 2.476, 23.091], [5.012, 5.976, 23.097], [2.239, 7.725, 21.331], [6.375, 2.478, 21.622], [3.636, 2.486, 19.152], [6.049, 7.603, 17.59], [3.714, 7.724, 22.723], [3.711, 4.225, 22.722], [10.017, 11.076, 19.071], [10.208, 7.724, 21.131], [5.011, 9.475, 23.094], [8.544, 7.44, 17.491], [2.568, 5.975, 23.143], [8.84, 9.422, 19.083], [3.259, 4.158, 17.28], [8.967, 7.725, 22.722], [7.821, 9.481, 23.148], [9.291, 1.313, 14.766], [4.632, 4.277, 18.909], [8.324, 4.001, 18.073], [4.96, 7.726, 21.138], [10.263, 5.973, 23.088], [4.96, 4.225, 21.139], [2.24, 4.227, 21.326], [10.263, 9.47, 23.09], [6.055, 5.955, 19.584], [0.778, 7.682, 17.49], [3.341, 7.837, 17.37], [0.644, 2.483, 19.346], [7.262, 9.217, 17.787], [0.743, 4.411, 17.431], [7.489, 7.729, 21.338], [4.718, 0.669, 18.838], [7.295, 5.918, 18.056], [6.174, 0.51, 13.91], [0.875, 9.457, 19.445], [3.54, 5.985, 19.049], [1.632, 2.346, 15.679], [9.707, 7.701, 15.308], [2.273, 6.353, 15.401], [6.984, 2.53, 16.36], [4.71, 3.713, 15.258], [0.604, 0.712, 15.373], [8.445, 1.451, 18.254], [2.603, 8.053, 14.364], [1.068, 1.472, 12.557], [0.235, 4.297, 14.768], [4.564, 8.835, 14.264], [8.108, 9.635, 16.011], [6.408, 8.912, 12.349], [8.544, 3.944, 11.748], [5.826, 6.719, 13.905]]}, "run_times": ["melt and quench of 2 cells with the learned potential PET-MAD, 64 runs (158 atoms): 2,250 to 5,019 s each on 4 vCPUs (AMD EPYC, Intel Xeon).", "r²SCAN relaxation, 125 runs (158 atoms): 89 to 966 s each on 16 vCPUs (AMD EPYC, Intel Xeon).", "HSE06 single point, 4 runs (158 atoms): 521 to 695 s each on 16 vCPUs (AMD EPYC, Intel Xeon)."]}